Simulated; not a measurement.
{"formula": "PbSe", "space_group": "Fm-3m", "property": "lattice thermal conductivity", "of": {"temperature_K": 600}, "method": {"name": "the phonons' Boltzmann equation with three-phonon, four-phonon and isotope scattering, and wave-like tunnelling between branches, on forces from r²SCAN+rVV10", "program": "The DFT code, phono3py 4.13 and FourPhonon 1.3, with our own scripts for the force constants", "known_error": "In our tests near 300 K, some in PBEsol, crystals that were too anharmonic for this method or had imaginary modes came out at 0.3 to 4 times the measured value."}, "notes": ["Wavevectors q are in the reciprocal axes of the conventional cell.", "The vibrations are calculated without spin–orbit coupling, which can shift them with such heavy atoms.", "The remaining notes are on the crystal's structure and ground state.", "Without spin–orbit coupling, the gap in r²SCAN+rVV10 of a compound of Pb, Bi or Po can be far wider than the real one, as it is in PbTe and Bi₂Te₃.", "With spin–orbit coupling a gap in r²SCAN+rVV10 is usually too narrow, so it needn't be nearer the real one than the gap without."], "caution": "Some of these results are doubtful; see the notes after them.", "structure": {"cell": {"a": 6.14}, "sites": [["Pb", "4a", 0, 0, 0], ["Se", "4b", 0.5, 0.5, 0.5]], "relaxed_in": "r²SCAN+rVV10", "starting_structure": "a calculated one from the Materials Project"}, "values": {"conductivity_W_per_m_K": null}, "measured": ["The measured thermal conductivity of the lattice is about 1.9 W/(m K), at room temperature, by laser flash, on a single crystal (Androulakis et al., arXiv:1108.2109, 2011).", "Defects scatter too, so a real sample's value tends to lie below a perfect crystal's."], "ground_state": {"method": "r²SCAN+rVV10", "program": "dft", "energy_above_hull_meV_per_atom": 0, "magnetic_order": "none"}, "notes_on_the_results": {"notes": ["The conductivity isn't settled, since in displacements as large as thermal motion's at 600 K the cubic forces are 35.7% of the harmonic ones, and we trust force constants of the lattice at rest only up to 30%. The fitted force constants give no imaginary phonon.", "Its phonons' widths are on average 20.7% of their frequencies, counting none as over 100%, where we trust this perturbation theory only up to 8%. The solution itself came to 0.74 W/(m K), as a mean over directions. That and the figures below may be far off, and count as no values. In our tests, crystals that were too anharmonic mostly came out at 0.4 to 0.9 times their measured conductivities, but CuI at 4 times. The force constants were fitted to the forces in 72 randomly displaced supercells, with Born charges found by perturbation theory with r²SCAN.", "The heat capacity is 1.43 MJ/(m³ K). In displacements as large as classical thermal motion's, the cubic forces are 36% of the harmonic ones. The strongest bonds set that figure, which says little of a loosely held atom. Over all the modes, most of which carry little heat, the phonons' widths are on average 20.7% of their frequencies. Four-phonon collisions make 26% of the scattering of those that carry the heat.", "Half of the heat is carried by phonons below 48 cm⁻¹, and nine tenths below 108, in a spectrum that reaches 154. Half is carried by free paths of over 1.5 nm, in modes that hold 8.2% of the heat capacity. Half is carried by phonons that are faster than 1.7 km/s, and half by those that live longer than 0.95 ps. These medians follow whichever modes still carry the heat, so more scattering can raise them.", "By frequency, in steps of 20 cm⁻¹ from zero, the shares of the heat are 19, 23, 13, 12, 14 and 14%, with 3% above 120. By branch, counted from the lowest at each wavevector, they are 24, 14, 30, 12, 12 and 6%.", "These are the 8 modes with the largest shares of the heat on this mesh of 9,261 wavevectors, each with its number of equivalent wavevectors, its frequency, speed and lifetime, and their joint share: branch 3 at q = (1/21, 1/21, 1/21), ×8, 14 cm⁻¹, 3.0 km/s, 32 ps, 5.7%; branch 2 at q = (1/7, 1/21, 1/21), ×24, 15 cm⁻¹, 2.0 km/s, 8.7 ps, 1.4%; branch 1 at q = (1/7, 1/21, 1/21), ×24, 14 cm⁻¹, 1.7 km/s, 11 ps, 1.3%; branch 3 at q = (2/21, 2/21, 0), ×12, 24 cm⁻¹, 3.2 km/s, 5.5 ps, 1.3%; branch 1 at q = (1/21, 1/21, 1/21), ×8, 10 cm⁻¹, 2.1 km/s, 15 ps, 1.2%; branch 2 at q = (1/21, 1/21, 1/21), ×8, 10 cm⁻¹, 2.1 km/s, 15 ps, 1.2%; branch 3 at q = (2/21, 0, 0), ×6, 20 cm⁻¹, 3.9 km/s, 5.7 ps, 1.2%; branch 1 at q = (2/21, 2/21, 0), ×12, 10 cm⁻¹, 1.3 km/s, 33 ps, 1.1%. The modes nearest Γ also stand for the longer waves that the mesh misses, so their shares, and those of the lowest frequencies, depend on the mesh. The four-phonon rates are sampled at random, so the lifetime and share of a mode that is scattered mostly that way can be far off.", "It would be 33% higher without four-phonon scattering, the same with one isotope of each element, and 5% lower by relaxation times, which treat every collision as resisting the flow. Tunnelling between modes gives 21% of it, or 0.15 W/(m K), which is left out of the shares of the heat above. Tunnelling isn't calculated again for any figure in grains, with one isotope or without four-phonon scattering. Our own correction for the longest sound waves, which phono3py's mesh samples poorly, gives 4% of the conductivity. In grains of 100 nm, whose walls scatter every phonon, it is 0.69 W/(m K), or 93% as much.", "At 600 K its phonons are strongly damped. Heat then also shifts their frequencies, which is left out, and can change the value by a third or more.", "A separate calculation of its harmonic spectrum, by frozen waves, found no imaginary mode at its own wavevectors.", "The remaining notes are on the crystal's structure and ground state.", "The crystal's relaxation began in space group Pnma with 8 atoms in the primitive cell, and ended within 0.03 Å of the higher symmetry of space group Fm-3m.", "An estimate puts this formula's other structure higher. It rests on a stored DFT result in the DFT code's r²SCAN+rVV10."]}, "run_times": {"this_property": ["Drawing of randomly displaced supercells: 1 s on 4 vCPUs (AMD EPYC).", "r²SCAN+rVV10 single point, 76 runs: from 7 s (30 atoms, 2×2×2 k-mesh) to 31 s (30 atoms, 8 k-points) on 16 vCPUs, summing to 21 min.", "r²SCAN DFPT permittivity and Born charges with their ground state (2 atoms, 9×9×9 k-mesh, 9×9×9 k-mesh for the density and further k-points of its own for the field's response): 14 s on 4 vCPUs (AMD EPYC).", "phono3py and FourPhonon, phonon Boltzmann transport with three-phonon scattering and randomly sampled four-phonon processes, after a fit of force constants to given forces (2 atoms, 9,261 three-phonon q-points): 77 s on 16 vCPUs (AMD EPYC).", "Together these used 5.9 vCPU-hours."]}}